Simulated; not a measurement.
{"formula": "Ba4MnTaO8", "space_group": "Cmmm", "property": "infrared spectrum", "method": {"name": "r²SCAN+U (U = 1.7 eV on Mn), from the harmonic vibrations at Γ and the Born charges, with those charges from Berry phases, and with the electronic permittivity in HSE06", "program": "dft", "known_error": "In our tests of r²SCAN on 200 measured infrared and Raman lines of 41 crystals, half of the frequencies were within 1.6% and nine in ten within 7%, soft ones worst, but no intensity was compared with a measurement; none of those tests was on a magnet."}, "notes": ["In our tests HSE06's electronic permittivity was 5% below the measured one in MnO, and 7 to 25% below PBEsol+U's in four oxides.", "By symmetry, the optical modes are 6Ag + 5B1g + 2B2g + 5B3g, seen in Raman spectra alone; 7B1u + 6B2u + 7B3u, seen in infrared spectra alone; and Au, seen in neither.", "Only a few kinds of bond are examined in naming a mode's motion, so it may also stretch others.", "The magnetic order has less symmetry than the atoms, and the modes are averaged over its domains, so any splitting that it causes is left out.", "The lines are at their harmonic, transverse frequencies. Stability away from Γ wasn't calculated. Intensities are areas, averaged over directions and for a mole of the formula as it's written. A relative one has the largest as 100, and is null where symmetry forbids the line. Brackets give the direction of the field that is absorbed. Only the main shares of the kinetic energy are given.", "The values leave out spin–orbit coupling.", "The remaining notes are on the crystal's structure and ground state.", "In our tests on oxides, the gap in r²SCAN with a U missed measured ones by 0.5 eV on average, and was about as often too wide as too narrow.", "r²SCAN+U can choose the wrong magnetic order, or give one to a crystal that really has none."], "caution": "Some of these results are doubtful; see the notes after them.", "structure": {"cell": {"a": 5.821, "b": 13.144, "c": 5.808}, "sites": [["Ba", "4i", 0, 0.3541, 0], ["Ba", "4j", 0, 0.1431, 0.5], ["Mn", "2a", 0, 0, 0], ["Ta", "2c", 0.5, 0, 0.5], ["O", "4i", 0, 0.1477, 0], ["O", "4j", 0, 0.3464, 0.5], ["O", "8o", 0.2592, 0, 0.2582]], "relaxed_in": "r²SCAN+U (U = 1.7 eV on Mn)", "starting_structure": "a calculated one, made by putting other elements into a structure from the Materials Project or the Crystallography Open Database and relaxing it with the learned potential PET-OMat"}, "values": {"infrared_active_lines": 20, "strongest_line_cm-1": 263, "its_intensity_km_per_mol": 2321, "total_intensity_km_per_mol": 13280, "highest_polar_longitudinal_frequency_cm-1": 635, "lines": [{"frequency_cm-1": 84, "symmetry": "B3u (∥ a)", "relative_intensity": 0, "raman_active": false, "kinetic_energy": "Ba 87%"}, {"frequency_cm-1": 88, "symmetry": "B3g", "relative_intensity": null, "raman_active": true, "kinetic_energy": "Ba 96%"}, {"frequency_cm-1": 89, "symmetry": "B1g", "relative_intensity": null, "raman_active": true, "kinetic_energy": "Ba 97%"}, {"frequency_cm-1": 104, "symmetry": "B3g", "relative_intensity": null, "raman_active": true, "kinetic_energy": "Ba 94%"}, {"frequency_cm-1": 105, "symmetry": "B1u (∥ c)", "relative_intensity": 0, "raman_active": false, "kinetic_energy": "Ba 84%"}, {"frequency_cm-1": 106, "symmetry": "B2u (∥ b)", "relative_intensity": 0, "raman_active": false, "kinetic_energy": "Ba 96%"}, {"frequency_cm-1": 109, "symmetry": "B1g", "relative_intensity": null, "raman_active": true, "kinetic_energy": "Ba 83%, O 17%"}, {"frequency_cm-1": 128, "symmetry": "Ag", "relative_intensity": null, "raman_active": true, "kinetic_energy": "Ba 100%"}, {"frequency_cm-1": 134, "symmetry": "B1u (∥ c)", "relative_intensity": 24, "raman_active": false, "kinetic_energy": "Ba 48%, O 25%, Ta 19%"}, {"frequency_cm-1": 134, "symmetry": "B3u (∥ a)", "relative_intensity": 23, "raman_active": false, "kinetic_energy": "Ba 44%, O 26%, Ta 19%"}, {"frequency_cm-1": 142, "symmetry": "B3g", "relative_intensity": null, "raman_active": true, "kinetic_energy": "O 91%"}, {"frequency_cm-1": 156, "symmetry": "B2u (∥ b)", "relative_intensity": 17, "raman_active": false, "kinetic_energy": "Ba 41%, Ta 39%, O 16%"}, {"frequency_cm-1": 157, "symmetry": "Ag", "relative_intensity": null, "raman_active": true, "kinetic_energy": "Ba 100%"}, {"frequency_cm-1": 175, "symmetry": "B2g", "relative_intensity": null, "raman_active": true, "kinetic_energy": "O 100%"}, {"frequency_cm-1": 180, "symmetry": "B1g", "relative_intensity": null, "raman_active": true, "kinetic_energy": "O 81%, Ba 19%"}, {"frequency_cm-1": 186, "symmetry": "B3u (∥ a)", "relative_intensity": 4, "raman_active": false, "kinetic_energy": "O 54%, Mn 35%"}, {"frequency_cm-1": 198, "symmetry": "B1u (∥ c)", "relative_intensity": 2, "raman_active": false, "kinetic_energy": "O 49%, Mn 41%"}, {"frequency_cm-1": 212, "symmetry": "B2u (∥ b)", "relative_intensity": 23, "raman_active": false, "kinetic_energy": "Mn 42%, O 29%, Ta 27%"}, {"frequency_cm-1": 233, "symmetry": "B3u (∥ a)", "relative_intensity": 22, "raman_active": false, "kinetic_energy": "O 81%"}, {"frequency_cm-1": 234, "symmetry": "B1u (∥ c)", "relative_intensity": 28, "raman_active": false, "kinetic_energy": "O 80%"}, {"frequency_cm-1": 249, "symmetry": "B1g", "relative_intensity": null, "raman_active": true, "kinetic_energy": "O 100%"}, {"frequency_cm-1": 250, "symmetry": "B3g", "relative_intensity": null, "raman_active": true, "kinetic_energy": "O 100%"}, {"frequency_cm-1": 263, "symmetry": "B3u (∥ a)", "relative_intensity": 100, "raman_active": false, "kinetic_energy": "O 79%"}, {"frequency_cm-1": 265, "symmetry": "B1u (∥ c)", "relative_intensity": 94, "raman_active": false, "kinetic_energy": "O 81%"}, {"frequency_cm-1": 300, "symmetry": "Au", "relative_intensity": null, "raman_active": false, "kinetic_energy": "O 100%"}, {"frequency_cm-1": 332, "symmetry": "B3u (∥ a)", "relative_intensity": 0, "raman_active": false, "kinetic_energy": "O 49%, Mn 36%"}, {"frequency_cm-1": 339, "symmetry": "B1u (∥ c)", "relative_intensity": 0, "raman_active": false, "kinetic_energy": "O 53%, Mn 33%"}, {"frequency_cm-1": 373, "symmetry": "B2u (∥ b)", "relative_intensity": 79, "raman_active": false, "kinetic_energy": "O 73%, Mn 16%"}, {"frequency_cm-1": 389, "symmetry": "B3g", "relative_intensity": null, "raman_active": true, "kinetic_energy": "O 100%"}, {"frequency_cm-1": 390, "symmetry": "B1g", "relative_intensity": null, "raman_active": true, "kinetic_energy": "O 100%"}, {"frequency_cm-1": 425, "symmetry": "Ag", "relative_intensity": null, "raman_active": true, "kinetic_energy": "O 100%"}, {"frequency_cm-1": 432, "symmetry": "B2u (∥ b)", "relative_intensity": 60, "raman_active": false, "kinetic_energy": "O 72%, Mn 28%", "motion": "stretches Mn–O"}, {"frequency_cm-1": 465, "symmetry": "B2g", "relative_intensity": null, "raman_active": true, "kinetic_energy": "O 100%", "motion": "stretches Ta–O and Mn–O"}, {"frequency_cm-1": 468, "symmetry": "Ag", "relative_intensity": null, "raman_active": true, "kinetic_energy": "O 100%", "motion": "stretches Mn–O"}, {"frequency_cm-1": 472, "symmetry": "B2u (∥ b)", "relative_intensity": 15, "raman_active": false, "kinetic_energy": "O 96%", "motion": "stretches Ta–O"}, {"frequency_cm-1": 532, "symmetry": "B1u (∥ c)", "relative_intensity": 40, "raman_active": false, "kinetic_energy": "O 97%", "motion": "stretches Ta–O and Mn–O"}, {"frequency_cm-1": 533, "symmetry": "B3u (∥ a)", "relative_intensity": 40, "raman_active": false, "kinetic_energy": "O 97%", "motion": "stretches Ta–O and Mn–O"}, {"frequency_cm-1": 557, "symmetry": "Ag", "relative_intensity": null, "raman_active": true, "kinetic_energy": "O 100%", "motion": "stretches Ta–O"}, {"frequency_cm-1": 765, "symmetry": "Ag", "relative_intensity": null, "raman_active": true, "kinetic_energy": "O 100%", "motion": "stretches Ta–O and Mn–O"}]}, "ground_state": {"method": "r²SCAN+U", "program": "dft", "energy_above_hull_meV_per_atom": 0, "magnetic_order": "antiferromagnetic"}, "notes_on_the_results": {"notes": ["The second strongest line, at 265 cm⁻¹, is 94% as strong as the strongest, so a small error could make them change places.", "The Born charges, as means over directions and each element's atoms, are 2.73 for Ba, 3.47 for Mn, 6.42 for Ta and −2.60 for O. A line's dipole needn't follow from the mean Born charges, since their principal values run from −4.24 to −1.56 for O."]}, "run_times": {"this_property": ["r²SCAN+U finite-difference Γ-point phonons with their ground state (28 atoms, 36 k-points, spin-polarised): 11 min on 16 vCPUs (AMD EPYC).", "r²SCAN+U single point with Berry-phase polarisation, 27 runs (28 atoms, 4×4×4 k-mesh, spin-polarised): 22 to 92 s each on 16 vCPUs, summing to 22 min.", "HSE06 single point (28 atoms, 12 k-points, spin-polarised): 4.3 min on 16 vCPUs (AMD EPYC).", "HSE06 DFPT permittivity and Born charges with their ground state (28 atoms, 12 k-points, further k-points of its own for the field's response, spin-polarised): 6.7 min on 32 vCPUs (AMD EPYC).", "Together these used 14 vCPU-hours."]}}